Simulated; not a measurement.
{"formula": "Tl3ScS3", "space_group": "P2_1/m", "property": "band gap", "method": {"name": "HSE06, without phonons or spin–orbit coupling, but for the values that name the coupling", "program": "dft", "known_error": "In our tests on 150 semiconductors to which it gave 1 to 4 eV, HSE06 missed the measured gap by 0.3 eV on average, and was up to about 1 eV too narrow in ionic ones."}, "notes": ["HSE06's band edges were sought on its k-mesh, at points where the ground state's bands lie at or near their edges, and where its own levels pointed to a narrower gap. So a place that symmetry doesn't fix is usually taken from those bands, and is only rough.", "The change that spin–orbit coupling makes to the gap is from HSE06 made self-consistent with it.", "In our tests on 16 gaps under 4 eV, HSE06 with the coupling was 0.2 eV narrower than measured on average, and it can be 1 eV narrower in an ionic crystal.", "Coordinates of k are in the reciprocal axes of the conventional cell."], "structure": {"cell": {"a": 8.428, "b": 3.839, "c": 11.313, "beta": 93.29}, "sites": [["Tl", "2e", 0.1118, 0.25, 0.3533], ["Tl", "2e", 0.1576, 0.25, 0.8624], ["Tl", "2e", 0.6603, 0.25, 0.8786], ["Sc", "2e", 0.6112, 0.25, 0.3851], ["S", "2e", 0.1785, 0.25, 0.6055], ["S", "2e", 0.5981, 0.25, 0.6125], ["S", "2e", 0.5911, 0.25, 0.156]], "relaxed_in": "r²SCAN+rVV10", "starting_structure": "a calculated one from the Alexandria database"}, "values": {"band_gap_eV": 1.17, "gap_type": "indirect", "valence_top_at": "zone-boundary point k = (0.5, 0, −0.5)", "conduction_bottom_at": "near k = (0, 0.47, 0)", "least_direct_gap_eV": 2.05, "least_direct_gap_at": "zone-boundary point k = (0.5, 0, −0.5)", "band_gap_with_spin_orbit_eV": 1.07, "least_direct_gap_with_spin_orbit_eV": 1.86}, "ground_state": {"method": "r²SCAN+rVV10", "program": "dft", "energy_above_hull_meV_per_atom": 0, "band_gap_eV": 0.89, "band_gap_with_spin_orbit_eV": 0.79, "magnetic_order": "none"}, "run_times": {"this_property": ["HSE06 single point with band energies, 2 runs (14 atoms): 8 s (12 k-points, bands at 2 k-points) and 20 s (48 k-points, bands at 5 k-points) on 16 vCPUs (AMD EPYC).", "HSE06+SOC single point with band energies (14 atoms, 12 k-points, bands at 2 k-points): 63 s on 16 vCPUs (AMD EPYC).", "Together these used 24 vCPU-minutes."]}}